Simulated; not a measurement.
{"formula": "Li3MnV2Se6", "space_group": "C2/m", "property": "Bader charges", "method": {"name": "r²SCAN, with Bader's analysis of the density", "program": "our DFT code", "known_error": "In our tests on over 100 crystals, our DFT code's and VASP's mean charges of an element differed by 0.01 e in the median, and by about 0.3 e at most, in perchlorates, where our DFT code's match a calculation with all the electrons."}, "notes": ["Sites are numbered by element in the order of the structure's list, and are given only where an element's atoms differ by 0.05 e or more.", "A Bader charge is not an oxidation state: in a salt it's usually smaller, and in an alloy it also counts how the atoms share the space.", "Our own script averages the atoms' charges, and gives any maximum of the density on a bond between two like atoms of a non-metal or metalloid to those atoms.", "Electrons between the atoms, as in an electride, count as an atom's unless the density has a maximum there.", "The remaining notes are on the crystal's structure and ground state.", "Without a U, r²SCAN can turn an insulating sulfide or selenide with moments into a metal, as r²SCAN did GaV₄S₈ in our tests, though most such metals had no gap in HSE06 either.", "r²SCAN can give a metal moments that are too large, or that the real one lacks, and can choose the wrong order."], "values": {"mean_charges_e": {"Li": 0.9, "Mn": 1.22, "V": 1.4, "Se": -1.12}, "charges_of_unlike_sites_e": {"Se1": -1.16, "Se2": -1.12, "Se3": -1.09}, "mean_basin_volumes_Å3": {"Li": 3.8, "Mn": 11.2, "V": 10.6, "Se": 30.1}}, "structure": {"cell": {"a": 16.613, "b": 3.712, "c": 7.577, "beta": 106.12}, "sites": [["Li", "2a", 0, 0, 0], ["Li", "4i", 0.334, 0, 0.6453], ["Mn", "2c", 0, 0, 0.5], ["V", "4i", 0.3212, 0, 0.1481], ["Se", "4i", 0.1652, 0, 0.607], ["Se", "4i", 0.167, 0, 0.0776], ["Se", "4i", 0.4895, 0, 0.2567]], "relaxed_in": "r²SCAN", "starting_structure": "a calculated one, made by putting other elements into a structure from the Materials Project or the Crystallography Open Database and relaxing it with the learned potential PET-OMat"}, "ground_state": {"method": "r²SCAN", "program": "our DFT code", "energy_above_hull_meV_per_atom": 13, "magnetic_order": "ferromagnetic"}, "run_times": {"this_property": ["Our DFT code, r²SCAN single point with Bader charges (12 atoms, 600 k-points, spin-polarised): 1.9 min on 16 vCPUs (Intel Xeon)."]}}